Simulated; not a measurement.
{"step": "C• + H₂ → C–H + H", "site": "a dangling bond on C, backed by three Si", "place": "0.8 Å into the 4H-SiC from interface 2, 4H-SiC(11-20) under SiO₂", "stack": "SiO₂ on 4H-SiC(11-20)", "series": ["the step X• + H₂ → X–H + H (X is the site's own atom), at the dangling bonds in a stack of SiO₂ on 4H-SiC(11-20)"], "model": "The clean cell has 247 atoms and is 10.7 × 10.1 Å in the plane. It repeats 15 Å of 4H-SiC and 11 Å of amorphous SiO₂, with no vacuum. In the plane the 4H-SiC has r²SCAN's lattice constant (a = 3.078 Å). The film is one small, fully bonded network of about 2.2 g/cm³, which stands in for the glass. Interface 1 has seven Si–O, four C–Si and three C–O bonds to the film. Interface 2 has seven Si–O, five C–Si and two C–O bonds to the film. The cell is one of 48 networks that were annealed by switching bonds under a model of springs, with four H atoms on chosen sorts of site. The learned potential PET-MAD relaxed the lowest, and r²SCAN chose among eight for a low energy, a clean gap, a small field in the channel and a usual density. The cell was aged until 47 anneals and pushes with PET-MAD proposed nothing that r²SCAN put 0.01 eV lower. r²SCAN then relaxed its atoms and its period. A real interface has many local structures, and this is only one.", "method": "Plane-wave PAW DFT in our DFT code, with waves that fade out about a cutoff of 510 eV and end at 561, the one k-point (¼, ¼, ¼) and 0.01 eV of Gaussian smearing. A model of springs sketched routes for this step, with its possible partners and the sides from which they meet. PET-MAD and another learned potential followed those, and proposed 3 routes. The meta-GGA r²SCAN took a single point at each one's top, and relaxed the ends of the lowest 2, with all atoms free in a fixed lattice. It ran a climbing-image nudged elastic band of five inner images on 1 of them. The screened hybrid HSE06 then relaxed that route's ends and band again. The values in the double range-separated hybrid HISS and the long-range corrected hybrid LC-ωPBE are single points on HSE06's structures. The values in r²SCAN+rVV10 and the GGA RPBE are single points on r²SCAN's structures. The periodic images of each stage's fitted dipole are removed by this study's own model of layered dielectrics. Every functional's start, top and end were solved with a search for lower electronic states. This is one step at one site of one model, and another mechanism can be lower. The energies have no vibrations, tunnelling or temperature.", "known_errors": "Against 10 measured activation energies of H₂'s reaction with dangling bonds and of the H's loss, with zero-point terms, HSE06 was 0.35 eV off on average (16% of their size). That missed our marks, but beat predicting no change between like cases. The others' mean misses were: HISS 0.36 eV (17%), r²SCAN 0.39 eV (18%). At the Si and Ge of a channel, its barriers counted from H₂ in the gas were on average 0.33 eV too low (21%), and its energies to free an H atom 0.48 eV too high (18%). Some of the measured barriers count from H₂ dissolved in the oxide, which could move that first error by 0.1 eV (6%) either way. Those are all in Si, SiGe, SiC or SiO₂, and no other material's, passivant's or step's energy was checked. In 162 cases drawn at random, a wider search from another seed found a top over 0.1 eV lower in r²SCAN for 11, by up to 1.05 eV (65% of its barrier). In 124 cases, VASP's r²SCAN barrier on the same structures differed by 0.01 eV on average (0.9%). A site alone was relaxed once from the clean stack's structure, with no search for lower forms. ", "conventions": "The reaction energy is the end's less the start's. Each is this route's own local minimum, with the reactants or the products side by side, and their lowest form can lie well under it. Atoms keep their numbers in the clean stack, but for added ones and the site's own H, which follow those, and z runs across the layers. Each near atom is given in one periodic image, so a bond may cross the cell's edge. An IAO charge is an atom's charge in our DFT code's intrinsic atomic orbitals.", "bonds_in_HSE06": {"broken": ["H248–H249"], "formed": ["C2–H248"]}, "barrier_eV": {"HSE06": 0.87, "HISS": 0.99, "LC-ωPBE": 0.97, "r²SCAN": 0.9, "r²SCAN+rVV10": 0.88, "RPBE": 0.89}, "reverse_barrier_eV": {"HSE06": 0.68, "HISS": 0.81, "LC-ωPBE": 0.86, "r²SCAN": 0.58, "r²SCAN+rVV10": 0.59, "RPBE": 0.52}, "reaction_energy_eV": {"HSE06": 0.19, "HISS": 0.18, "LC-ωPBE": 0.11, "r²SCAN": 0.32, "r²SCAN+rVV10": 0.29, "RPBE": 0.37}, "eV over the neutral dangling bond alone and H₂ in the gas": {"start": {"HSE06": 0.12, "HISS": 0.07, "LC-ωPBE": 0.11, "r²SCAN": 0.05, "r²SCAN+rVV10": -0.05, "RPBE": 0.35}, "top": {"HSE06": 0.99, "HISS": 1.06, "LC-ωPBE": 1.08, "r²SCAN": 0.95, "r²SCAN+rVV10": 0.83, "RPBE": 1.24}, "end": {"HSE06": 0.31, "HISS": 0.25, "LC-ωPBE": 0.22, "r²SCAN": 0.37, "r²SCAN+rVV10": 0.24, "RPBE": 0.72}}, "eV over the neutral passivated site alone and a free H atom": {"start": {"HSE06": -0.09, "HISS": -0.11, "LC-ωPBE": -0.02, "r²SCAN": -0.36, "r²SCAN+rVV10": -0.42, "RPBE": -0.13}, "top": {"HSE06": 0.78, "HISS": 0.88, "LC-ωPBE": 0.95, "r²SCAN": 0.54, "r²SCAN+rVV10": 0.46, "RPBE": 0.75}, "end": {"HSE06": 0.1, "HISS": 0.07, "LC-ωPBE": 0.09, "r²SCAN": -0.04, "r²SCAN+rVV10": -0.13, "RPBE": 0.24}}, "reaction_energy_between_the_separated_parts_eV": {"HSE06": 0.21, "HISS": 0.18, "LC-ωPBE": 0.13, "r²SCAN": 0.41, "r²SCAN+rVV10": 0.37, "RPBE": 0.48}, "agreement_of_the_functionals": {"spread_of_the_barrier": "0.12 eV, or 14% of HSE06's barrier", "all_give_the_reaction_energy_one_sign": true}, "paths": {"HSE06": {"distance_along_it_angstrom": [0.0, 1.2, 2.16, 3.19, 4.48, 5.72, 7.12], "uncorrected_energy_eV": [0.0, 0.03, 0.07, 0.26, 0.87, 0.21, 0.19], "lengths_angstrom": {"C2–H248": [4.41, 3.79, 3.17, 2.36, 1.39, 1.09, 1.09], "H248–H249": [0.74, 0.74, 0.74, 0.74, 0.9, 2.43, 3.69]}}, "r²SCAN": {"distance_along_it_angstrom": [0.0, 1.22, 2.28, 3.5, 4.52, 5.75, 7.21], "uncorrected_energy_eV": [0.0, 0.03, 0.08, 0.37, 0.9, 0.33, 0.32], "lengths_angstrom": {"C2–H248": [4.4, 3.79, 3.09, 2.19, 1.38, 1.09, 1.09], "H248–H249": [0.74, 0.74, 0.74, 0.74, 0.91, 2.42, 3.74]}}}, "hydrogen's_vibrations_in_r²SCAN": {"moving_atoms_with_all_others_held": ["H248", "H249"], "harmonic_modes_per_cm": {"start": [154, 233, 304, 392, 450, 4424], "top": ["1149i", 408, 675, 1033, 1120, 1552], "end": [92, 256, 403, 942, 1052, 2972], "H₂ in the gas": [4437]}, "zero_point_energy_to_add_eV": {"barrier": {"H": -0.072, "D": -0.051}, "top_over_H₂_in_the_gas": {"H": 0.02, "D": 0.02}, "reverse_barrier": {"H": -0.058, "D": -0.041}, "reaction_energy": {"H": -0.015, "D": -0.011}}}, "rates": {"about": "Estimates as (kT/h) exp(−barrier/kT), with any zero-point term above, and with no entropy or tunnelling. They are for atoms that already lie as at that end, so the supply of a reactant isn't in them. A barrier under 0.15 eV has none, nor has a path with no top between its ends, or an end that is held or that lies over a dip. The isotope ratio is from the harmonic partition functions of the modes above. An error of 0.1 eV is a factor of 18 at 125 °C, and of 6 at 400 °C.", "forward at 125 °C": {"log10_per_second": {"HSE06": 2.8, "HISS": 1.3, "LC-ωPBE": 1.6, "r²SCAN": 2.4, "r²SCAN+rVV10": 2.7, "RPBE": 2.6}, "spread_in_decades": 1.5, "rate_over_that_with_D_for_every_moving_H": 3.6}, "forward at 400 °C": {"log10_per_second": {"HSE06": 7.2, "HISS": 6.3, "LC-ωPBE": 6.4, "r²SCAN": 6.9, "r²SCAN+rVV10": 7.1, "RPBE": 7.0}, "spread_in_decades": 0.9, "rate_over_that_with_D_for_every_moving_H": 2.6}, "reverse at 125 °C": {"log10_per_second": {"HSE06": 5.0, "HISS": 3.4, "LC-ωPBE": 2.8, "r²SCAN": 6.3, "r²SCAN+rVV10": 6.2, "RPBE": 7.1}, "spread_in_decades": 4.3, "rate_over_that_with_D_for_every_moving_H": 2.5}, "reverse at 400 °C": {"log10_per_second": {"HSE06": 8.5, "HISS": 7.5, "LC-ωPBE": 7.1, "r²SCAN": 9.2, "r²SCAN+rVV10": 9.2, "RPBE": 9.7}, "spread_in_decades": 2.6, "rate_over_that_with_D_for_every_moving_H": 2.0}}, "electrons_in_HSE06": {"gap of 4H-SiC, eV": 3.13, "start": {"iao_charges": {"H248": 0.01, "H249": 0.0, "C2": -0.84}, "hirshfeld_spins": {"C2": 0.61}, "localised orbitals over the valence edge of 4H-SiC": [{"eV": 2.43, "spin": "down", "filling": 0.0, "largest_shares": {"C2": 0.56}}]}, "top": {"iao_charges": {"H248": 0.07, "H249": 0.05, "C2": -0.94}, "hirshfeld_spins": {"C2": 0.34, "H249": 0.32, "H248": 0.08}, "localised orbitals over the valence edge of 4H-SiC": [{"eV": 0.24, "spin": "up", "filling": 1.0, "largest_shares": {"C2": 0.3, "H249": 0.26, "H248": 0.09}}, {"eV": 2.93, "spin": "down", "filling": 0.0, "largest_shares": {"H249": 0.3, "C2": 0.29, "H248": 0.09}}]}, "end": {"iao_charges": {"H248": 0.22, "H249": 0.01, "C2": -1.02}, "hirshfeld_spins": {"H249": 0.81}, "localised orbitals over the valence edge of 4H-SiC": [{"eV": -1.38, "spin": "up", "filling": 1.0, "largest_shares": {"H249": 0.47}}]}}, "ends_in_HSE06": {"start": [{"atom": "H248", "bonds_angstrom": {"H249": 0.743}}, {"atom": "H249", "bonds_angstrom": {"H248": 0.743}}, {"atom": "C2", "bonds_angstrom": {"Si11": 1.849, "Si1": 1.873, "Si17": 1.878}, "bond_angles_degrees": [111.2, 111.7, 122.9]}], "end": [{"atom": "H248", "bonds_angstrom": {"C2": 1.092}}, {"atom": "H249", "bonds_angstrom": {}}, {"atom": "C2", "bonds_angstrom": {"H248": 1.092, "Si11": 1.865, "Si1": 1.898, "Si17": 1.903}, "bond_angles_degrees": [105.3, 105.9, 108.1, 108.2, 109.7, 118.9]}]}, "near_atoms_in_HSE06_angstrom": {"start": {"H249": [-1.62, -0.16, -2.31], "H248": [-1.08, 0.24, -2.0], "O202": [0.91, 1.72, 0.85], "C2": [-0.23, -0.94, 2.17], "O192": [0.62, -1.92, -0.45], "Si11": [-1.85, -0.05, 2.04], "O222": [2.76, -0.9, 0.69], "O239": [-2.85, -0.36, 0.82], "Si5": [0.07, 2.25, 2.16], "Si165": [2.05, -2.3, 0.28], "O193": [-2.21, -2.25, -0.79], "O234": [-2.11, 2.31, -0.9], "O211": [1.46, 0.61, -2.87], "Si1": [-0.08, -2.8, 2.04], "Si17": [0.82, -0.25, 3.56], "O247": [-0.8, -3.56, 0.77], "O196": [0.3, -1.66, -3.58], "C8": [1.72, -3.33, 1.86], "Si169": [0.94, -0.29, -4.12], "Si188": [-3.26, 2.37, -2.04], "C30": [-2.74, -0.79, 3.54], "O232": [-4.13, 1.02, -2.15], "O237": [-2.53, 2.44, -3.47], "C20": [-0.99, -3.37, 3.54], "C34": [-0.09, -0.85, 5.09]}, "top, those over 0.1 Å from the start": {"H249": [0.0, 0.0, 0.0], "H248": [0.06, -0.36, 0.82], "C2": [-0.22, -0.9, 2.07], "O192": [0.7, -2.09, -0.56], "O196": [0.16, -1.58, -3.46]}, "end, those over 0.1 Å from the start": {"H249": [-1.3, 0.04, -2.07], "H248": [0.35, -0.48, 1.19], "C2": [-0.17, -0.88, 2.06]}}, "run_times": ["r²SCAN relaxation in our DFT code (247 atoms): 31 s on 16 vCPUs (AMD EPYC).", "r²SCAN single point with a search for lower states in our DFT code, 5 runs (246 to 248 atoms): 78 to 539 s each on 16 vCPUs (AMD EPYC, Intel Xeon).", "sketches of the reaction's routes from a model of springs: 4 s on 2 vCPUs (AMD EPYC).", "searches for saddles and their ends with a learned potential, and not DFT (248 atoms): 28 s on one shared H100.", "r²SCAN single point in our DFT code, 3 runs (248 atoms): 56 to 96 s each on 16 vCPUs (AMD EPYC, Intel Xeon).", "r²SCAN relaxation of a reaction's end in our DFT code, 5 runs (246 to 248 atoms): 138 to 330 s each on 16 vCPUs (AMD EPYC 9755, Intel Xeon, Intel Xeon 6975P-C).", "search of the reaction's routes with the learned potential PET-MAD (248 atoms): 899 s on 16 vCPUs (AMD EPYC).", "r²SCAN elastic band in our DFT code (248 atoms): 2,291 s on 16 vCPUs (Intel Xeon).", "HSE06 relaxation in our DFT code (247 atoms): 183 s on 16 vCPUs (AMD EPYC).", "HSE06 single point with a search for lower states in our DFT code (247 atoms): 29 s on one H200.", "HSE06 relaxation of a reaction's end in our DFT code, 2 runs (248 atoms): 537 to 1,267 s each on 16 vCPUs (Intel Xeon).", "HSE06 elastic band in our DFT code (248 atoms): 5,313 s on 32 vCPUs (Intel Xeon).", "HSE06 single point with a search for lower states in our DFT code, 4 runs (246 to 248 atoms): 26 to 41 s each on one H100.", "HSE06 relaxation of a reaction's end in our DFT code (246 atoms): 19 s on one H100.", "HISS single point with a search for lower states in our DFT code, 4 runs (246 to 248 atoms): 42 to 70 s each on one H100.", "HISS single point with a search for lower states in our DFT code (247 atoms): 47 s on one H200.", "RPBE single point with a search for lower states in our DFT code, 5 runs (246 to 248 atoms): 61 to 139 s each on 16 vCPUs (AMD EPYC, Intel Xeon).", "r²SCAN+rVV10 single point with a search for lower states in our DFT code, 5 runs (246 to 248 atoms): 92 to 170 s each on 16 vCPUs (AMD EPYC, Intel Xeon).", "LC-ωPBE single point with a search for lower states in our DFT code, 4 runs (246 to 248 atoms): 55 to 63 s each on one H100.", "LC-ωPBE single point with a search for lower states in our DFT code (247 atoms): 59 s on one H200.", "r²SCAN displacements of hydrogen in our DFT code, 3 runs (248 atoms): 442 to 1,146 s each on 16 vCPUs (Intel Xeon)."]}